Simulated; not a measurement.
{"formula": "Sc2Ru5AlB2", "space_group": "P4/mbm", "property": "relaxed structure and formation energy", "method": {"name": "r²SCAN", "program": "dft", "known_error": "On alloys and other crystals with few anions or none in our tests, it missed measured formation enthalpies by 0.05 eV per atom and volumes by 1.5% on average. Its competing phases and elements may have used any of our builds. Put on one zero, their energies agreed within 0.13 meV per atom in nine of ten, but about one magnetic run in fifty ended in another state."}, "notes": ["A learned potential took the relaxation's first steps, and DFT finished it. No distortion of lower symmetry was looked for, except any that an order of spins or orbitals brings, so the crystal may be unstable against one.", "The hull is built from a list of measured and predicted phases of these elements, in the same method. Most of those were relaxed by a learned potential and then loosely by DFT, which in a few left the potential's cell as it was.", "In our tests the cohesive energies of 22 transition metals missed by 0.4 eV per atom on average, and a compound carries its elements' errors in proportion.", "The states at the Fermi level are averaged over about 0.1 eV.", "A label such as Ru1 counts that element's sites, in the structure's order.", "The formation energy is relative to hcp Sc (ferromagnetic in r²SCAN, unlike the real metal; the moments lower that metal by about 40 meV per Sc atom), hcp Ru, fcc Al and α-rhombohedral B.", "Our list of phases has no other structure of this formula, so none was compared."], "structure": {"cell": {"a": 9.311, "c": 3.013}, "sites": [["Sc", "4g", 0.1751, 0.6751, 0], ["Ru", "2c", 0, 0.5, 0.5], ["Ru", "8j", 0.0702, 0.2149, 0.5], ["Al", "2a", 0, 0, 0], ["B", "4g", 0.3743, 0.8743, 0]], "relaxed_in": "r²SCAN", "before_relaxation": {"source": "a calculated one from the Alexandria database", "space_group": "P4/mbm", "cell": {"a": 9.373, "c": 3.039}, "sites": [["Sc", "4g", 0.1755, 0.6755, 0], ["Ru", "2c", 0, 0.5, 0.5], ["Ru", "8j", 0.0701, 0.2152, 0.5], ["Al", "2a", 0, 0, 0], ["B", "4g", 0.3737, 0.8737, 0]]}}, "values": {"formation_energy_eV_per_atom": -0.644, "energy_above_hull_meV_per_atom": 0, "cohesive_energy_eV_per_atom": 6.19, "band_gap_eV": 0.0, "states_at_fermi_level_per_eV_per_atom": 0.78, "unenhanced_sommerfeld_coefficient_mJ_per_K2_per_mol_of_atoms": 1.84, "density_g_per_cm3": 8.19, "volume_Å3_per_atom": 13.06, "magnetic_order": "none", "dimensions_of_bonding": 3, "is_polar": false, "nearest_neighbours_Å": {"Ru–B": 2.18, "Ru–Al": 2.59, "Sc–B": 2.62}, "neighbours": {"Sc": "3 B (1 at 2.62 and 2 at 2.84 Å), 10 Ru (2 at 2.75, 4 at 2.83 and 4 at 2.92 Å) and 2 Sc at 3.01 Å", "Ru1": "4 B at 2.24 Å, 6 Ru (4 at 2.73 and 2 at 3.01 Å) and 4 Sc at 2.75 Å", "Ru2": "2 B at 2.18 Å (88° apart), 2 Al at 2.59 Å, 6 Ru at 2.73 to 3.01 Å and 4 Sc (2 at 2.83 and 2 at 2.92 Å)", "Al": "8 Ru at 2.59 Å and 2 Al at 3.01 Å", "B": "6 Ru (4 at 2.18 and 2 at 2.24 Å) and 3 Sc (1 at 2.62 and 2 at 2.84 Å)"}, "shortest_distances_of_other_pairs_Å": {"Sc–Al": 3.44}, "lowest_mixture_of_other_formulas": [{"formula": "Sc2Ru5B4", "space_group": "Pbam", "share_of_atoms": 0.55, "formation_energy_eV_per_atom": -0.683, "structure_is_from": "the Materials Project"}, {"formula": "RuAl", "space_group": "Pm-3m", "share_of_atoms": 0.2, "formation_energy_eV_per_atom": -0.712, "structure_is_from": "the Materials Project"}, {"formula": "ScRu2", "space_group": "P6_3/mmc", "share_of_atoms": 0.15, "formation_energy_eV_per_atom": -0.404, "structure_is_from": "the Materials Project"}, {"formula": "ScRu", "space_group": "Pm-3m", "share_of_atoms": 0.1, "formation_energy_eV_per_atom": -0.559, "structure_is_from": "the Materials Project"}], "energy_above_that_mixture_meV_per_atom": -9}, "notes_on_the_results": {"notes": ["The relaxed crystal is itself among the listed phases, one built by analogy with a form of Sc₂Ru₅AlSi₂.", "No lower state came from starting with parallel or opposed spins."]}, "run_times": {"relaxation_and_ground_state": ["The learned potential PET-MAD, first guess at the structure, which DFT may not use (20 atoms): 13 s on 4 vCPUs (AMD EPYC).", "r²SCAN single point, 7 runs (20 atoms): from 9 s (126 k-points, light settings) to 21 s (126 k-points, spin-polarised, light settings) on 4 vCPUs (AMD EPYC), summing to 1.9 min.", "r²SCAN single point, 6 runs: from 6 s (20 atoms, 126 k-points, spin-polarised, light settings) to 33 s (40 atoms, 72 k-points, spin-polarised, light settings) on 16 vCPUs, summing to 1.8 min.", "r²SCAN relaxation, 2 runs (20 atoms): 15 s (144 k-points, 5 steps) and 25 s (352 k-points, 4 steps) on 16 vCPUs (Intel Xeon).", "r²SCAN single point with band energies (20 atoms, 162 k-points, bands at 114 k-points): 9 s on 16 vCPUs (AMD EPYC).", "Together these used 51 vCPU-minutes."]}}